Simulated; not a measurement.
{"series": "Permittivity and gap: Ruddlesden–Popper Sr₄Ti₃O₁₀ with n times 1 Ca for Sr, in the lowest arrangement found, stress-free", "what_changes": "the share", "about": "These values are gathered from the members' own records, and the series may have further members that aren't given here. A pair of members is compared in the methods that have both. The methods disagree on it if two put it in opposite orders, each by more than any stated margin, and it's otherwise too close to tell if one is within that margin. Signs are counted likewise. A percentage is null where the mean size is within the margin. Agreement between methods doesn't show that they're right.", "quantities": [{"quantity": "1000 over the mean static permittivity", "methods_and_checks": [{"for": ["n = 0"], "about": "DFT in VASP at 0 K, in small ordered cells, from structures that the learned potential PET-MAD proposed. Each functional has its own relaxations. A ferroelectric cell's permittivity is that of one frozen domain. So a dopant or strain that makes it more polar can lower it here, and yet raise it at room temperature, by bringing the Curie point nearer. No such permittivity has a check against measurements. Of the checks against measurements that bear on such cells, r²SCAN+rVV10 passed 2 and missed 2, as the members' records say."}, {"for": ["n = 1 in 2 formula units, Sr₇CaTi₆O₂₀", "n = 2 in 2 formula units, Sr₆Ca₂Ti₆O₂₀", "n = 4 in 2 formula units, Sr₄Ca₄Ti₆O₂₀"], "about": "DFT in VASP at 0 K, in small ordered cells, from structures that the learned potential PET-MAD proposed. Each functional has its own relaxations. A ferroelectric cell's permittivity is that of one frozen domain. So a dopant or strain that makes it more polar can lower it here, and yet raise it at room temperature, by bringing the Curie point nearer. No such permittivity has a check against measurements. Of the checks against measurements that bear on such cells, r²SCAN+rVV10 passed 2 and missed 3, as the members' records say. It missed the check of changes with doping and alloying. A doped cell is one arrangement in one shape of cell, either of which can decide the sign of a change."}], "members": [{"member": "n = 0", "note": "Its own record lists a doubt.", "r²SCAN+rVV10": 5.4, "PBEsol": 2.0, "LDA": 6.7}, {"member": "n = 1 in 2 formula units, Sr₇CaTi₆O₂₀", "note": "By formal charges, its ions' shifts give a polarisation in µC/cm² of 3.9 in r²SCAN+rVV10, 4.6 in PBEsol and 3.7 in the LDA. Its own record lists a doubt.", "r²SCAN+rVV10": 6.9, "PBEsol": 4.7, "LDA": 9.0}, {"member": "n = 2 in 2 formula units, Sr₆Ca₂Ti₆O₂₀", "note": "As the cell repeats, its added Ca atoms form endless sheets of sites under 4 Å apart. By formal charges, its ions' shifts give a polarisation in µC/cm² of 6.9 in r²SCAN+rVV10, 8.4 in PBEsol and 7.7 in the LDA. Its own record lists a doubt.", "r²SCAN+rVV10": 9.1, "PBEsol": 6.9, "LDA": 11.8}, {"member": "n = 4 in 2 formula units, Sr₄Ca₄Ti₆O₂₀", "note": "As the cell repeats, its added Ca atoms form endless sheets of sites under 4 Å apart. By formal charges, its ions' shifts give a polarisation in µC/cm² of 8.7 in r²SCAN+rVV10, 13.6 in PBEsol and 12.3 in the LDA. Its own record lists a doubt.", "r²SCAN+rVV10": 9.1, "PBEsol": 10.2, "LDA": 13.9}], "agreement": {"margin": 0.3, "all methods": {"on_each_member's_sign": {"agree": 4, "disagree": 0}, "on_each_pair's_order": {"agree": 5, "disagree": 0, "too_close_to_tell": 1}}, "PBEsol against r²SCAN+rVV10": {"on_each_member's_sign": {"agree": 4, "disagree": 0}, "on_each_pair's_order": {"agree": 5, "disagree": 0, "too_close_to_tell": 1}, "mean_difference": -1.68, "mean_absolute_difference_as_percent_of_the_mean_size": 29.2, "mean_absolute_difference_in_changes_between_members_as_percent_of_their_mean_size": 101.5}, "LDA against r²SCAN+rVV10": {"on_each_member's_sign": {"agree": 4, "disagree": 0}, "on_each_pair's_order": {"agree": 5, "disagree": 0, "too_close_to_tell": 1}, "mean_difference": 2.73, "mean_absolute_difference_as_percent_of_the_mean_size": 35.7, "mean_absolute_difference_in_changes_between_members_as_percent_of_their_mean_size": 83.5}}}, {"quantity": "the permittivity between fields of ±1 MV/cm along the most polarisable axis", "methods_and_checks": [{"for": ["n = 0"], "about": "DFT in VASP at 0 K, in small ordered cells, from structures that the learned potential PET-MAD proposed. Each functional has its own relaxations. Of the checks against measurements that bear on such cells, r²SCAN+rVV10 passed none and missed 1, as the members' records say."}, {"for": ["n = 1 in 2 formula units, Sr₇CaTi₆O₂₀", "n = 2 in 2 formula units, Sr₆Ca₂Ti₆O₂₀", "n = 4 in 2 formula units, Sr₄Ca₄Ti₆O₂₀"], "about": "DFT in VASP at 0 K, in small ordered cells, from structures that the learned potential PET-MAD proposed. Each functional has its own relaxations. Of the checks against measurements that bear on such cells, r²SCAN+rVV10 passed none and missed 1, as the members' records say. A doped cell is one arrangement in one shape of cell, either of which can decide the sign of a change."}], "members": [{"member": "n = 0", "note": "Its own record lists a doubt.", "r²SCAN+rVV10": 147.0, "PBEsol": 172.0, "LDA": 135.0}, {"member": "n = 1 in 2 formula units, Sr₇CaTi₆O₂₀", "note": "Its own record lists a doubt.", "r²SCAN+rVV10": 142.0, "PBEsol": 165.0, "LDA": 127.0}, {"member": "n = 2 in 2 formula units, Sr₆Ca₂Ti₆O₂₀", "note": "As the cell repeats, its added Ca atoms form endless sheets of sites under 4 Å apart. Its own record lists a doubt.", "r²SCAN+rVV10": 115.0, "PBEsol": 124.0, "LDA": 95.7}, {"member": "n = 4 in 2 formula units, Sr₄Ca₄Ti₆O₂₀", "note": "As the cell repeats, its added Ca atoms form endless sheets of sites under 4 Å apart. The field switches it in r²SCAN+rVV10. Its own record lists a doubt.", "r²SCAN+rVV10": 193.0, "PBEsol": 112.0, "LDA": 88.6}], "agreement": {"margin": 4.0, "all methods": {"on_each_member's_sign": {"agree": 4, "disagree": 0}, "on_each_pair's_order": {"agree": 3, "disagree": 3}}, "PBEsol against r²SCAN+rVV10": {"on_each_member's_sign": {"agree": 4, "disagree": 0}, "on_each_pair's_order": {"agree": 3, "disagree": 3}, "mean_difference": -6.0, "mean_absolute_difference_as_percent_of_the_mean_size": 23.1, "mean_absolute_difference_in_changes_between_members_as_percent_of_their_mean_size": 138.9}, "LDA against r²SCAN+rVV10": {"on_each_member's_sign": {"agree": 4, "disagree": 0}, "on_each_pair's_order": {"agree": 3, "disagree": 3}, "mean_difference": -37.7, "mean_absolute_difference_as_percent_of_the_mean_size": 25.2, "mean_absolute_difference_in_changes_between_members_as_percent_of_their_mean_size": 117.8}}}, {"quantity": "the gap, in eV", "methods_and_checks": [{"for": ["n = 0"], "about": "DFT in VASP at 0 K, in small ordered cells, from structures that the learned potential PET-MAD proposed. Each functional has its own relaxations, but for the hybrids and any G₀W₀, which are on the r²SCAN+rVV10 structures. Of the checks against measurements that bear on such cells, HSE06 passed 1 and missed none, as the members' records say."}, {"for": ["n = 1 in 2 formula units, Sr₇CaTi₆O₂₀", "n = 2 in 2 formula units, Sr₆Ca₂Ti₆O₂₀", "n = 4 in 2 formula units, Sr₄Ca₄Ti₆O₂₀"], "about": "DFT in VASP at 0 K, in small ordered cells, from structures that the learned potential PET-MAD proposed. Each functional has its own relaxations, but for the hybrids and any G₀W₀, which are on the r²SCAN+rVV10 structures. Of the checks against measurements that bear on such cells, HSE06 passed 1 and missed none, as the members' records say. A doped cell is one arrangement in one shape of cell, either of which can decide the sign of a change."}], "members": [{"member": "n = 0", "note": "Its own record lists a doubt.", "r²SCAN+rVV10": 2.27, "PBEsol": 1.87, "LDA": 1.88, "HSE06": 3.4, "dielectric-dependent hybrid": 3.45}, {"member": "n = 1 in 2 formula units, Sr₇CaTi₆O₂₀", "note": "Its own record lists a doubt.", "r²SCAN+rVV10": 2.29, "PBEsol": 1.91, "LDA": 1.92, "HSE06": 3.43, "dielectric-dependent hybrid": 3.49}, {"member": "n = 2 in 2 formula units, Sr₆Ca₂Ti₆O₂₀", "note": "As the cell repeats, its added Ca atoms form endless sheets of sites under 4 Å apart. Its own record lists a doubt.", "r²SCAN+rVV10": 2.3, "PBEsol": 1.91, "LDA": 1.91, "HSE06": 3.44, "dielectric-dependent hybrid": 3.51}, {"member": "n = 4 in 2 formula units, Sr₄Ca₄Ti₆O₂₀", "note": "As the cell repeats, its added Ca atoms form endless sheets of sites under 4 Å apart. Its own record lists a doubt.", "r²SCAN+rVV10": 2.43, "PBEsol": 2.1, "LDA": 2.09, "HSE06": 3.58, "dielectric-dependent hybrid": 3.64}], "agreement": {"margin": 0.02, "all methods": {"on_each_member's_sign": {"agree": 4, "disagree": 0}, "on_each_pair's_order": {"agree": 4, "disagree": 0, "too_close_to_tell": 2}}, "PBEsol against r²SCAN+rVV10": {"on_each_member's_sign": {"agree": 4, "disagree": 0}, "on_each_pair's_order": {"agree": 4, "disagree": 0, "too_close_to_tell": 2}, "mean_difference": -0.375, "mean_absolute_difference_as_percent_of_the_mean_size": 16.1, "mean_absolute_difference_in_changes_between_members_as_percent_of_their_mean_size": 44.9}, "LDA against r²SCAN+rVV10": {"on_each_member's_sign": {"agree": 4, "disagree": 0}, "on_each_pair's_order": {"agree": 4, "disagree": 0, "too_close_to_tell": 2}, "mean_difference": -0.373, "mean_absolute_difference_as_percent_of_the_mean_size": 16.0, "mean_absolute_difference_in_changes_between_members_as_percent_of_their_mean_size": 34.7}, "HSE06 against r²SCAN+rVV10": {"on_each_member's_sign": {"agree": 4, "disagree": 0}, "on_each_pair's_order": {"agree": 4, "disagree": 0, "too_close_to_tell": 2}, "mean_difference": 1.14, "mean_absolute_difference_as_percent_of_the_mean_size": 49.1, "mean_absolute_difference_in_changes_between_members_as_percent_of_their_mean_size": 12.2}, "dielectric-dependent hybrid against r²SCAN+rVV10": {"on_each_member's_sign": {"agree": 4, "disagree": 0}, "on_each_pair's_order": {"agree": 4, "disagree": 0, "too_close_to_tell": 2}, "mean_difference": 1.2, "mean_absolute_difference_as_percent_of_the_mean_size": 51.7, "mean_absolute_difference_in_changes_between_members_as_percent_of_their_mean_size": 20.4}}}]}